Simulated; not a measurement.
{"material": "amorphous SiO₂/largely crystalline HfO₂ with an oxide layer of 50% B and 50% La", "family": "dipole layers between amorphous silica and largely crystalline hafnia", "design": {"dopant": "B", "codopant": "La", "share": 50}, "added_cations_1e14_per_cm2": {"B": 3.63, "La": 3.63}, "method": "Learned potentials made this structure. NEP89 quenched the two films, and PET-MAD relaxed them, and then, with every mass set to 25 u, melted the middle of the stack at 5000 K, held it at 3200 K for 4.5 ps, cooled it to 1400 K in 9 ps and then to 100 K, and relaxed it. r²SCAN at 500 eV (PAW, Γ point, dipole correction) then relaxed it for up to 12 steps, towards 0.12 eV/Å. Atoms tagged 0 stayed where the potentials put them, and those tagged 2 moved as one body. The undoped stacks' and crystalline oxides' values were calculated beforehand in the DFT code, with the same PAW files. A threshold shift is the vacuum step of a blank, which is the same stack with a layer of HfO₂, less this stack's.", "check_against_measurements": "This method missed its check: for six elements, differences between mean shifts were 0.32 V off, where 0.25 was allowed and predicting no change gives 0.44. That supports a large change's direction, and not its size. The other quantities are unchecked.", "limits": "There is no silicon channel, gate metal or fixed charge, and the layer was put at the interface by hand. The potentials have no explicit long-range electrostatics. PET-MAD's energies favour large dipoles more than r²SCAN's do, so it probably exaggerates differences between layers. The slab's free faces can set its gap. The melt's height is fixed by an assumed volume for each oxide, which the added thickness mostly repeats.", "note": "This is one small glass. Its step scatters from glass to glass by 0.6 to 1.2 V, depending on the layer, so only the mean of many is a prediction. A state's shares are as the DFT code divides it among the atoms, and another division would give other shares.", "zero_of_the_shifts": "The blank only adds HfO₂ to HfO₂, which should shift nothing, yet its vacuum step lies 0.26 ± 0.05 V from that of the stack with no layer, for an unknown cause. So the zero of these shifts is unsure by about that much, and those from the blank were mostly more negative than the measured ones.", "threshold_shift_of_all_cells_V": {"mean": -0.439, "standard_error": 0.071, "cells": 127, "mean_from_the_stack_with_no_layer": -0.179}, "r2SCAN": {"vacuum_step_hafnia_less_silica_eV": -0.947, "slab_gap_eV": 4.567, "highest_filled_state_shares": {"Si": 0.0, "O": 0.95, "Hf": 0.05, "B": 0.0, "La": 0.0}, "lowest_empty_state_shares": {"Si": 0.01, "O": 0.46, "Hf": 0.46, "B": 0.01, "La": 0.06}, "threshold_shift_V": -1.195, "largest_force_left_eV_per_angstrom": 0.076, "dopants": {"B": {"effective_coordination_number": 2.98, "oxygen_bond_angstrom": 1.375, "share_of_its_oxygens_on_Si": 0.18, "share_of_its_oxygens_on_Hf": 0.45}, "La": {"effective_coordination_number": 5.29, "oxygen_bond_angstrom": 2.438, "share_of_its_oxygens_on_Si": 0.42, "share_of_its_oxygens_on_Hf": 0.47}}, "Si_O_Si_bridges": 43, "oxygens_on_one_Si": 12, "O_O_bonds": 0}, "structure_from_the_learned_potentials": {"cell_angstrom": [10.5, 10.5, 29.0], "elements": "Si Si O O O Si O Si Si O O Si O O Si O O O O O O Si O O Si Si Si Si O O O Si O O O O Si O Si O O O O O Si O O O Si O O Si O Si O O Si O O O Si O Si O O O O O Si O Si O Hf O Hf O O O O O O O O O Hf Hf Hf Hf O O O O O O O Hf Hf Hf O O O O O Hf Hf O O O O Hf O Hf O O O Hf O Hf Hf O Hf O O Hf O O O O Hf Hf Hf O Hf O O O O O Hf O Hf O O O O B O B B O O O La O O O La O O O O La B La", "tags": "11010011101110000100101101000010011000100000001101111100010111110011101111111111112121212122211211222122222122221212212212121221212111212111122211111111111111111111", "positions_angstrom": [[7.344, 5.761, 12.933], [5.709, 7.529, 9.536], [6.332, 1.3, 5.226], [2.769, 5.287, 12.316], [5.314, 8.679, 8.433], [4.929, 1.329, 6.08], [4.025, 1.933, 11.89], [7.502, 3.831, 10.529], [0.966, 1.167, 16.55], [9.841, 3.925, 6.953], [5.96, 3.286, 10.701], [8.895, 1.23, 11.638], [0.939, 3.529, 11.44], [1.359, 10.039, 5.472], [8.41, 9.022, 7.42], [3.289, 8.158, 5.653], [5.456, 6.79, 6.449], [7.501, 5.217, 11.375], [3.045, 9.826, 7.665], [9.927, 9.384, 6.991], [4.475, 6.595, 10.046], [8.284, 3.799, 7.414], [2.114, 1.207, 10.545], [10.3, 8.426, 13.403], [10.483, 0.13, 6.118], [9.839, 7.243, 12.4], [7.74, 1.018, 6.0], [6.879, 6.454, 7.144], [4.402, 2.863, 6.16], [0.426, 1.409, 6.988], [10.161, 1.168, 10.647], [3.821, 6.833, 6.432], [3.861, 0.31, 5.389], [5.038, 3.8, 13.378], [7.799, 0.118, 17.478], [8.003, 7.577, 6.815], [0.567, 2.962, 7.379], [3.082, 6.84, 7.91], [0.863, 2.213, 10.398], [7.867, 2.301, 6.987], [8.279, 9.181, 9.012], [9.19, 0.723, 5.246], [6.716, 6.516, 8.763], [3.444, 5.372, 5.805], [4.472, 10.071, 8.439], [1.948, 3.514, 6.805], [6.48, 1.975, 13.009], [4.308, 0.016, 9.968], [2.856, 9.693, 6.035], [8.895, 6.241, 13.277], [8.398, 2.761, 11.369], [3.419, 5.794, 9.084], [6.462, 8.326, 10.73], [6.532, 3.068, 14.306], [8.104, 3.951, 9.006], [0.556, 2.949, 8.997], [3.469, 4.04, 6.755], [0.93, 2.28, 15.304], [7.447, 10.14, 6.782], [9.43, 1.011, 13.143], [5.352, 2.777, 12.129], [3.509, 9.931, 12.388], [1.502, 5.08, 11.331], [7.376, 4.465, 13.974], [3.98, 4.497, 8.26], [5.157, 0.792, 7.613], [2.08, 5.36, 9.854], [7.924, 10.463, 11.277], [3.446, 0.544, 11.242], [7.414, 4.981, 6.719], [7.944, 9.003, 10.567], [9.011, 7.995, 11.225], [7.671, 1.182, 19.492], [9.466, 2.572, 20.021], [9.215, 9.876, 14.308], [5.946, 7.732, 20.079], [7.817, 5.036, 19.064], [5.535, 2.64, 15.583], [4.809, 10.438, 15.833], [2.433, 6.246, 18.447], [6.01, 2.778, 20.139], [9.455, 7.733, 20.129], [2.447, 9.583, 23.766], [9.425, 0.021, 19.492], [2.445, 2.899, 22.24], [4.23, 1.329, 19.69], [5.944, 8.148, 22.246], [0.792, 6.93, 19.546], [4.195, 6.744, 21.76], [5.952, 5.376, 17.031], [9.446, 9.579, 23.77], [7.695, 9.266, 21.953], [2.444, 1.523, 23.713], [4.692, 7.333, 17.544], [6.54, 7.454, 16.024], [4.197, 0.233, 23.337], [2.607, 4.181, 18.565], [9.603, 9.486, 17.666], [2.445, 6.773, 23.715], [0.695, 9.266, 21.95], [0.698, 6.745, 21.759], [2.342, 2.803, 20.089], [0.695, 4.016, 21.947], [5.945, 2.9, 22.24], [7.696, 0.232, 23.338], [2.443, 4.331, 23.767], [7.694, 6.746, 21.759], [2.589, 0.28, 19.704], [4.194, 1.495, 21.756], [7.696, 5.483, 23.339], [0.698, 1.494, 21.754], [9.446, 2.898, 22.24], [0.844, 0.035, 17.845], [5.947, 4.327, 23.769], [7.583, 2.646, 18.019], [4.195, 5.483, 23.341], [7.697, 1.494, 21.756], [7.71, 6.902, 19.657], [0.696, 5.482, 23.338], [9.446, 6.77, 23.713], [0.799, 1.18, 19.608], [4.196, 4.017, 21.952], [4.237, 2.72, 18.143], [9.446, 8.148, 22.244], [0.333, 7.832, 17.815], [4.198, 9.269, 21.949], [9.445, 1.518, 23.709], [0.457, 4.956, 19.143], [2.446, 8.149, 22.243], [4.122, 7.0, 19.492], [0.696, 0.233, 23.336], [9.631, 4.521, 16.521], [5.949, 3.872, 18.381], [1.518, 5.14, 14.316], [5.945, 9.577, 23.774], [5.882, 0.275, 19.457], [9.446, 4.329, 23.767], [2.697, 4.452, 16.626], [6.686, 0.828, 15.982], [6.254, 6.873, 13.164], [9.435, 3.866, 18.337], [5.946, 1.517, 23.707], [7.696, 4.017, 21.95], [5.943, 6.768, 23.715], [0.421, 6.237, 11.71], [5.694, 6.691, 16.886], [0.703, 2.396, 17.848], [2.534, 5.741, 13.6], [3.443, 10.211, 15.976], [7.235, 10.085, 14.536], [2.631, 0.832, 16.25], [3.298, 6.702, 14.18], [4.824, 8.568, 13.84], [4.42, 5.024, 19.341], [10.198, 0.147, 15.869], [2.454, 7.96, 20.169], [3.198, 3.047, 15.0], [2.961, 8.991, 15.663], [8.782, 8.438, 15.866], [7.958, 7.851, 17.901], [7.846, 2.299, 15.104], [9.804, 3.74, 14.501], [7.737, 7.878, 16.535], [1.97, 6.854, 16.181]]}, "structure_after_r2SCAN": {"cell_angstrom": [10.5, 10.5, 29.0], "elements": "Si Si O O O Si O Si Si O O Si O O Si O O O O O O Si O O Si Si Si Si O O O Si O O O O Si O Si O O O O O Si O O O Si O O Si O Si O O Si O O O Si O Si O O O O O Si O Si O Hf O Hf O O O O O O O O O Hf Hf Hf Hf O O O O O O O Hf Hf Hf O O O O O Hf Hf O O O O Hf O Hf O O O Hf O Hf Hf O Hf O O Hf O O O O Hf Hf Hf O Hf O O O O O Hf O Hf O O O O B O B B O O O La O O O La O O O O La B La", "tags": "11010011101110000100101101000010011000100000001101111100010111110011101111111111112121212122211211222122222122221212212212121221212111212111122211111111111111111111", "positions_angstrom": [[7.453, 5.717, 12.921], [5.705, 7.525, 9.533], [6.332, 1.3, 5.226], [2.826, 5.158, 12.274], [5.314, 8.679, 8.433], [4.929, 1.329, 6.08], [4.023, 1.961, 11.906], [7.524, 3.779, 10.522], [1.074, 1.027, 16.42], [9.841, 3.925, 6.953], [5.974, 3.258, 10.682], [8.95, 1.164, 11.618], [0.922, 3.487, 11.436], [1.359, 10.039, 5.472], [8.41, 9.022, 7.42], [3.289, 8.158, 5.653], [5.456, 6.79, 6.449], [7.571, 5.151, 11.374], [3.045, 9.826, 7.665], [9.927, 9.384, 6.991], [4.47, 6.593, 10.043], [8.284, 3.799, 7.414], [2.131, 1.202, 10.551], [10.322, 8.439, 13.236], [10.483, 0.13, 6.118], [9.889, 7.192, 12.319], [7.74, 1.018, 6.0], [6.879, 6.454, 7.144], [4.402, 2.863, 6.16], [0.426, 1.409, 6.988], [10.174, 1.108, 10.575], [3.821, 6.833, 6.432], [3.861, 0.31, 5.389], [5.12, 3.811, 13.361], [7.925, -0.138, 17.394], [8.003, 7.577, 6.815], [0.567, 2.962, 7.379], [3.082, 6.84, 7.91], [0.865, 2.18, 10.379], [7.867, 2.301, 6.987], [8.279, 9.181, 9.012], [9.19, 0.723, 5.246], [6.716, 6.516, 8.763], [3.444, 5.372, 5.805], [4.472, 10.071, 8.439], [1.948, 3.514, 6.805], [6.475, 1.935, 13.007], [4.33, 0.051, 9.958], [2.856, 9.693, 6.035], [9.012, 6.171, 13.242], [8.393, 2.665, 11.326], [3.419, 5.79, 9.08], [6.457, 8.318, 10.729], [6.605, 3.048, 14.296], [8.104, 3.951, 9.006], [0.556, 2.949, 8.997], [3.469, 4.04, 6.755], [1.015, 2.164, 15.192], [7.447, 10.14, 6.782], [9.523, 1.018, 13.112], [5.38, 2.77, 12.121], [3.565, 9.949, 12.385], [1.538, 5.02, 11.31], [7.462, 4.427, 13.957], [3.98, 4.497, 8.26], [5.157, 0.792, 7.613], [2.088, 5.312, 9.827], [8.016, 10.341, 11.353], [3.47, 0.556, 11.244], [7.414, 4.981, 6.719], [7.969, 8.924, 10.56], [9.002, 7.831, 11.12], [7.761, 0.863, 19.36], [9.534, 2.239, 19.86], [9.245, 9.826, 14.223], [6.02, 7.367, 19.926], [7.862, 4.687, 19.004], [5.655, 2.72, 15.639], [4.941, 10.483, 15.782], [2.467, 5.842, 18.41], [6.094, 2.464, 19.968], [9.52, 7.408, 20.008], [2.54, 9.238, 23.632], [9.557, -0.292, 19.374], [2.538, 2.553, 22.107], [4.333, 1.006, 19.561], [6.038, 7.802, 22.112], [0.847, 6.636, 19.428], [4.288, 6.399, 21.626], [6.166, 5.306, 17.088], [9.54, 9.234, 23.637], [7.788, 8.921, 21.82], [2.538, 1.177, 23.579], [4.609, 7.067, 17.406], [6.537, 7.406, 16.002], [4.29, -0.112, 23.204], [2.622, 3.799, 18.376], [9.742, 9.251, 17.537], [2.539, 6.428, 23.582], [0.789, 8.921, 21.816], [0.791, 6.4, 21.625], [2.439, 2.487, 19.982], [0.788, 3.671, 21.814], [6.038, 2.554, 22.107], [7.79, -0.113, 23.205], [2.536, 3.986, 23.633], [7.787, 6.401, 21.626], [2.684, -0.038, 19.595], [4.287, 1.15, 21.623], [7.789, 5.137, 23.205], [0.791, 1.149, 21.621], [9.539, 2.553, 22.106], [0.958, -0.146, 17.686], [6.04, 3.982, 23.636], [7.579, 2.303, 17.823], [4.288, 5.137, 23.207], [7.79, 1.149, 21.622], [7.787, 6.578, 19.498], [0.789, 5.137, 23.204], [9.539, 6.424, 23.579], [0.929, 0.898, 19.486], [4.289, 3.672, 21.818], [4.276, 2.365, 18.008], [9.539, 7.803, 22.111], [0.5, 7.618, 17.699], [4.292, 8.924, 21.815], [9.539, 1.173, 23.575], [0.41, 4.692, 19.072], [2.54, 7.804, 22.109], [4.182, 6.608, 19.406], [0.79, -0.112, 23.203], [9.669, 4.242, 16.458], [5.954, 3.575, 18.175], [1.636, 5.15, 14.31], [6.038, 9.231, 23.641], [5.978, -0.052, 19.331], [9.539, 3.984, 23.634], [2.947, 4.239, 16.489], [6.825, 0.816, 16.01], [6.411, 6.87, 13.138], [9.447, 3.612, 18.268], [6.04, 1.172, 23.574], [7.789, 3.672, 21.817], [6.036, 6.423, 23.582], [0.508, 6.215, 11.67], [5.753, 6.561, 16.839], [0.944, 2.223, 17.745], [2.643, 5.696, 13.543], [3.601, 10.157, 15.885], [7.302, 10.068, 14.511], [2.714, 0.715, 16.093], [3.449, 6.664, 14.039], [4.977, 8.557, 13.786], [4.474, 4.65, 19.196], [10.278, 0.037, 15.756], [2.548, 7.626, 20.041], [3.295, 2.873, 14.824], [3.201, 8.908, 15.582], [8.824, 8.304, 15.729], [8.117, 7.583, 17.776], [7.922, 2.233, 15.018], [9.895, 3.637, 14.402], [7.804, 7.733, 16.437], [2.308, 6.737, 16.172]]}, "run_times": ["melt and quench of 2 cells with the learned potential PET-MAD, 64 runs (164 atoms): 2,577 to 6,967 s each on 4 vCPUs (AMD EPYC, Intel Xeon).", "r²SCAN relaxation, 128 runs (164 atoms): 108 to 1,309 s each on 16 vCPUs (AMD EPYC, Intel Xeon).", "HSE06 single point, 4 runs (164 atoms): 462 to 639 s each on 16 vCPUs (AMD EPYC)."]}